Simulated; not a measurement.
{"formula": "YSc2MgAu4", "space_group": "R-3m", "property": "orbital make-up of the electronic states", "method": {"name": "r²SCAN, with Löwdin's projections of the states", "program": "our DFT code", "known_error": "In our tests on 61 crystals, our DFT code and VASP agreed within 0.05 eV on a centre and 1 point on a share nine times in ten, but another choice of orbitals often changes a share by 10 to 60% of itself, and typically moves a centre by 0.1 eV, or by 0.3 for an early metal's d and 0.7 for a metal's p."}, "notes": ["Our DFT code projects the states on free atoms' orbitals, made orthogonal by Löwdin's method, and our own script averages over energy, so counts and shares are approximate.", "A shell's centre is the mean energy of the middle 80% of its filled states, over all its element's atoms, and its marks are the means around their 10% and 90% points. Its count includes its share of the bonds, so a formally empty shell has one too.", "Energies are from the Fermi level, and states are counted down to −12 eV, or −17 for Y 4d and Sc 3d. A shell may have gaps between its marks, so its centre is a mean and needn't be a level. Weight in a distant band can pull a mark far out, and the centre too.", "Densities of states are of both spins, and are converged to about 5%, except beside narrow peaks and in dips. Those at the Fermi level are averaged over about 0.1 eV, so beside a steep edge they take in its tail.", "The rest of the states lies in shells that aren't named, such as most elements' outer s, or in no orbital, as between the atoms. Most metals' empty p shells aren't projected on, so their neighbours' counts and shares take in part of that weight.", "The d shells of Y and Sc are wide enough to take in part of the neighbours' states, so their weight in the filled states and at the Fermi level can be too high.", "These states are calculated without spin–orbit coupling, which would split Au 5d."], "structure": {"cell": {"a": 4.743, "c": 24.624}, "sites": [["Y", "3a", 0, 0, 0], ["Sc", "6c", 0, 0, 0.2431], ["Mg", "3b", 0, 0, 0.5], ["Au", "6c", 0, 0, 0.1236], ["Au", "6c", 0, 0, 0.3881]], "relaxed_in": "r²SCAN", "starting_structure": "a calculated one from the Alexandria database"}, "values": {"filled_shells": {"Y 4d": {"electrons_per_atom": 2.2, "centre_eV": -2.66, "lower_mark_eV": -6.0, "upper_mark_eV": -0.4}, "Sc 3d": {"electrons_per_atom": 1.9, "centre_eV": -2.38, "lower_mark_eV": -5.9, "upper_mark_eV": -0.3}, "Au 5d": {"electrons_per_atom": 9.6, "centre_eV": -5.17, "lower_mark_eV": -6.0, "upper_mark_eV": -4.1}}, "states_at_the_fermi_level_per_eV_per_atom": 0.45, "mean_states_per_eV_per_atom_in_ranges_from_the_fermi_level": {"−1.5 to 0 eV": 0.47, "−0.3 to 0 eV": 0.4, "0 to 0.3 eV": 0.61, "0 to 1.5 eV": 0.74}, "shares_at_the_fermi_level_percent": {"Sc 3d": 47, "Y 4d": 17, "Au 5d": 8, "the rest": 29}, "states_at_the_fermi_level_per_eV_per_atom_of_its_element": {"Y 4d": 0.6, "Sc 3d": 0.83, "Au 5d": 0.069}}, "ground_state": {"method": "r²SCAN", "program": "our DFT code", "energy_above_hull_meV_per_atom": 31, "magnetic_order": "none"}, "notes_on_the_results": {"notes": ["Within 1.5 eV of the Fermi level the density of states, per eV and atom and averaged over about 0.1 eV, is highest (1.24) at the upper end of that range. Within 1.5 eV of the Fermi level it is lowest (0.23) at the lower end of that range."]}, "run_times": {"this_property": ["Our DFT code, r²SCAN single point with density of states (8 atoms, 9×9×9 k-mesh, 16×16×16 k-mesh for the density of states): 27 s on 16 vCPUs (AMD EPYC)."]}}